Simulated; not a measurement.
{"formula": "CuHPO3·2H2O", "space_group": "P2_1/c", "property": "orbital make-up of the electronic states", "method": {"name": "r²SCAN+rVV10, with Löwdin's projections of the states", "program": "our DFT code", "known_error": "In our tests on 61 crystals, our DFT code and VASP agreed within 0.05 eV on a centre and 1 point on a share nine times in ten, but another choice of orbitals often changes a share by 10 to 60% of itself, and typically moves a centre by 0.1 eV, or by 0.3 for an early metal's d and 0.7 for a metal's p."}, "notes": ["Our DFT code projects the states on free atoms' orbitals, made orthogonal by Löwdin's method, and our own script averages over energy, so counts and shares are approximate.", "A shell's centre is the mean energy of the middle 80% of its filled states, over all its element's atoms, and its marks are the means around their 10% and 90% points. Its count includes its share of the bonds, so a formally empty shell has one too.", "What a shell has below the lowest energy that is counted, as in the 2s bands of N, O and F, is left out, so its count can be short.", "Energies are from the valence-band top, and states are counted down to −12 eV. A shell may have gaps between its marks, so its centre is a mean and needn't be a level. Weight in a distant band can pull a mark far out, and the centre too.", "The shares of the highest filled and the lowest empty state are means over any states that are degenerate with them. Those within 0.3 eV can differ, since a flatter band nearby can outweigh that state.", "The rest of the states lies in shells that aren't named, such as most elements' outer s, or in no orbital, as between the atoms. Most metals' empty p shells aren't projected on, so their neighbours' counts and shares take in part of that weight.", "The remaining notes are on the crystal's structure and ground state.", "r²SCAN binds monovalent Cu in oxides too weakly against divalent Cu and the metal, by about 0.1 eV for each Cu atom in our test against measurement. So it makes Cu₂O unstable against CuO and Cu, though the real one is stable.", "Without a U, the gap in r²SCAN+rVV10 of a compound with moments on an open d shell can be several times too narrow.", "r²SCAN+rVV10 can choose the wrong magnetic order, or give one to a crystal that really has none."], "values": {"filled_shells": {"Cu 3d": {"electrons_per_atom": 9.2, "centre_eV": -1.88, "lower_mark_eV": -4.6, "upper_mark_eV": -0.4}, "H 1s": {"electrons_per_atom": 0.5, "centre_eV": -6.52, "lower_mark_eV": -9.1, "upper_mark_eV": -1.9}, "P 3p": {"electrons_per_atom": 1.5, "centre_eV": -6.11, "lower_mark_eV": -7.9, "upper_mark_eV": -3.2}, "O 2p": {"electrons_per_atom": 5.1, "centre_eV": -4.06, "lower_mark_eV": -7.9, "upper_mark_eV": -1.4}}, "shares_within_0.3_eV_of_the_valence_band_top_percent": {"Cu 3d": 69, "O 2p": 27, "the rest": 4}, "shares_within_0.3_eV_of_the_conduction_band_bottom_percent": {"Cu 3d": 68, "O 2p": 24, "P 3p": 1, "the rest": 6}, "shares_of_the_highest_filled_state_percent": {"Cu 3d": 64, "O 2p": 32, "the rest": 4}, "shares_of_the_lowest_empty_state_percent": {"Cu 3d": 69, "O 2p": 23, "P 3p": 1, "the rest": 6}}, "structure": {"cell": {"a": 7.062, "b": 7.198, "c": 8.766, "beta": 110.49}, "sites": [["Cu", "4e", 0.2276, 0.0314, 0.0844], ["H", "4e", 0.1275, 0.5541, 0.9271], ["H", "4e", 0.284, 0.2491, 0.3812], ["H", "4e", 0.3607, 0.5549, 0.2553], ["H", "4e", 0.4182, 0.0816, 0.6413], ["H", "4e", 0.5025, 0.1982, 0.01], ["P", "4e", 0.0859, 0.7126, 0.828], ["O", "4e", 0.0996, 0.6631, 0.6631], ["O", "4e", 0.1303, 0.2255, 0.1963], ["O", "4e", 0.2462, 0.6393, 0.4131], ["O", "4e", 0.3616, 0.2274, -0.0012], ["O", "4e", 0.4685, 0.5236, 0.2147]], "relaxed_in": "r²SCAN+rVV10", "starting_structure": "a measured one from the Crystallography Open Database"}, "ground_state": {"method": "r²SCAN+rVV10", "program": "our DFT code", "energy_above_hull_meV_per_atom": 117, "magnetic_order": "antiferromagnetic"}, "run_times": {"this_property": ["Our DFT code, r²SCAN+rVV10 single point with density of states (48 atoms, 48 k-points, 504-point k-mesh for the density of states, spin-polarised): 5.9 min on 16 vCPUs (AMD EPYC)."]}}